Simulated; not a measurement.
{"formula": "NaAgHgCl4", "space_group": "Imma", "property": "orbital make-up of the electronic states", "method": {"name": "r²SCAN+rVV10, with Löwdin's projections of the states", "program": "our DFT code", "known_error": "In our tests on 61 crystals, our DFT code and VASP agreed within 0.05 eV on a centre and 1 point on a share nine times in ten, but another choice of orbitals often changes a share by 10 to 60% of itself, and typically moves a centre by 0.1 eV, or by 0.3 for an early metal's d and 0.7 for a metal's p."}, "notes": ["Our DFT code projects the states on free atoms' orbitals, made orthogonal by Löwdin's method, and our own script averages over energy, so counts and shares are approximate.", "A shell's centre is the mean energy of the middle 80% of its filled states, over all its element's atoms, and its marks are the means around their 10% and 90% points. Its count includes its share of the bonds, so a formally empty shell has one too.", "Energies are from the valence-band top, and states are counted down to −12 eV, or −17 for Hg 5d and Cl 3p. A shell may have gaps between its marks, so its centre is a mean and needn't be a level. Weight in a distant band can pull a mark far out, and the centre too.", "The shares of the highest filled and the lowest empty state are means over any states that are degenerate with them. Those within 0.3 eV can differ, since a flatter band nearby can outweigh that state.", "These states are calculated without spin–orbit coupling, which would split Hg 5d.", "The remaining notes are on the crystal's structure and ground state.", "r²SCAN+rVV10 puts Cu's and Ag's filled d levels too high, so such a compound's gap is typically 1 to 2 eV too narrow, and can close."], "caution": "Some of these results are doubtful; see the notes after them.", "values": {"filled_shells": {"Ag 4d": {"electrons_per_atom": 9.9, "centre_eV": -1.86, "lower_mark_eV": -3.4, "upper_mark_eV": -0.4}, "Hg 5d": {"electrons_per_atom": 10.0, "centre_eV": -6.11, "lower_mark_eV": -6.7, "upper_mark_eV": -4.3}, "Cl 3p": {"electrons_per_atom": 5.6, "centre_eV": -2.62, "lower_mark_eV": -4.6, "upper_mark_eV": -1.0}}, "shares_within_0.3_eV_of_the_valence_band_top_percent": {"Cl 3p": 49, "Ag 4d": 47, "Hg 5d": 1, "the rest": 3}, "shares_within_0.3_eV_of_the_conduction_band_bottom_percent": {"Cl 3p": 19, "Ag 4d": 2, "Hg 5d": 1, "the rest": 77}, "shares_of_the_highest_filled_state_percent": {"Cl 3p": 52, "Ag 4d": 47, "the rest": 1}, "shares_of_the_lowest_empty_state_percent": {"Cl 3p": 16, "Ag 4d": 3, "Hg 5d": 1, "the rest": 80}}, "structure": {"cell": {"a": 8.427, "b": 8.418, "c": 9.16}, "sites": [["Na", "4a", 0, 0, 0], ["Ag", "4c", 0.25, 0.25, 0.25], ["Hg", "4e", 0, 0.25, 0.6532], ["Cl", "8h", 0, 0.0381, 0.2961], ["Cl", "8i", 0.2094, 0.25, -0.035]], "relaxed_in": "r²SCAN+rVV10", "starting_structure": "a calculated one from the Alexandria database"}, "ground_state": {"method": "r²SCAN+rVV10", "program": "our DFT code", "energy_above_hull_meV_per_atom": 24, "magnetic_order": "none"}, "notes_on_the_results": {"notes": ["The rest of the states lies in shells that aren't named, such as most elements' outer s, or in no orbital, as between the atoms. At the conduction-band bottom it is so large that the named shells are a poor description. Most metals' empty p shells aren't projected on, so their neighbours' counts and shares take in part of that weight.", "The remaining notes are on the crystal's structure and ground state.", "The crystal's relaxation moved far from the starting structure."]}, "run_times": {"this_property": ["Our DFT code, r²SCAN+rVV10 single point with density of states (14 atoms, 5×5×5 k-mesh, 10×10×10 k-mesh for the density of states): 30 s on 16 vCPUs (Intel Xeon)."]}}